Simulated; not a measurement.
{"formula": "Th4Ge3N2", "space_group": "C2/m", "property": "plasma frequency and Fermi velocity", "method": {"name": "r²SCAN", "program": "The DFT code and BoltzTraP2 26.3.1", "known_error": "In our tests on 28 metals, its plasma frequencies missed the measured ones by 13% in the median and were mostly too high, most of all in the magnets Fe and FeSn, at 1.7 and 2.6 times the measured."}, "notes": ["BoltzTraP2 interpolated the bands from 1968 irreducible k-points. The sums over the Fermi surface are at 300 K, without spin–orbit coupling. The plasma frequency is Drude's, unscreened. All electrons are taken to have one mean free path λ, which isn't calculated. Correlations that make electrons heavier are left out."], "caution": "Some of these results are doubtful; see the notes after them.", "values": {"plasma_frequency_eV": 1.18, "rms_fermi_velocity_1e5_m_per_s": 3.34, "resistivity_times_mean_free_path_1e-16_ohm_m2": 129, "lowest_plasma_frequency_eV": 0.58, "highest_plasma_frequency_eV": 1.51, "resistivity_times_mean_free_path_along_best_axis_1e-16_ohm_m2": 84.2, "resistivity_times_mean_free_path_along_worst_axis_1e-16_ohm_m2": 357}, "structure": {"cell": {"a": 13.409, "b": 4.175, "c": 9.617, "beta": 126.3}, "sites": [["Th", "4i", 0.1064, 0, 0.3869], ["Th", "4i", 0.3055, 0, 0.8624], ["Ge", "2a", 0, 0, 0], ["Ge", "4i", 0.4019, 0, 0.3444], ["N", "4i", 0.3122, 0, 0.6394]], "relaxed_in": "r²SCAN", "starting_structure": "a calculated one from the Alexandria database"}, "ground_state": {"method": "r²SCAN", "program": "dft", "energy_above_hull_meV_per_atom": 41, "magnetic_order": "none"}, "notes_on_the_results": {"notes": ["The plasma frequency is 1.51 eV along b, 1.26 at 8° from the normal to the bc plane and 0.58 at 8° from c, with a root mean square of 1.18. On their own k-mesh, these sums have 0.12 states per eV and atom at the Fermi level.", "The resistivity times λ is 84.2 × 10⁻¹⁶ Ω m² along b, 116 at 10° from the normal to the bc plane and 357 at 10° from c, with a harmonic mean of 129.", "In this method it has few carriers, whose number rests on a slight overlap of the bands, so these figures are only rough.", "The remaining notes are on the crystal's structure and ground state.", "The ground state's bands, in r²SCAN, touch or overlap only slightly, and that functional can close a real gap."]}, "run_times": {"this_property": ["r²SCAN single point with band energies, 7 runs (9 atoms, 225 k-points): from 9 s (bands at 320 k-points) to 73 s (bands at 1,968 k-points) on 16 vCPUs, summing to 4.5 min.", "BoltzTraP2, band interpolation and Boltzmann transport, 4 runs (9 atoms, 4 bands): from 2 s (104 irreducible k-points) to 14 s (1,968 irreducible k-points) on 4 vCPUs (Intel Xeon), summing to 21 s.", "Together these used 74 vCPU-minutes."]}}